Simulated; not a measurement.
{"formula": "Ba2CuMgV2F14", "space_group": "C2/c", "property": "band gap", "method": {"name": "HSE06, without phonons or spin–orbit coupling", "program": "dft", "known_error": "In our tests on 44 magnetic insulators of 3d metals, HSE06 missed the measured gap, mostly an edge of absorption, by 0.7 eV on average, and was usually too wide."}, "notes": ["Excitations within a partly filled d shell can absorb light far below this gap.", "Coordinates of k are in the reciprocal axes of the conventional cell.", "The remaining notes are on the crystal's structure and ground state.", "r²SCAN+U can choose the wrong magnetic order, or give one to a crystal that really has none."], "caution": "The crystal's structure or ground state is in some doubt; see the notes after the results.", "values": {"band_gap_eV": 3.19, "gap_type": "direct", "valence_top_at": "zone-boundary point k = (1, 0, 0)", "conduction_bottom_at": "zone-boundary point k = (1, 0, 0)", "least_direct_gap_eV": 3.19, "sizes_of_the_largest_moments_within_atomic_spheres_μB": {"V": 1.51, "Cu": 0.82}}, "structure": {"cell": {"a": 13.941, "b": 5.202, "c": 14.52, "beta": 92.05}, "sites": [["Ba", "8f", 0.1844, 0.4289, 0.1223], ["Cu", "4a", 0, 0, 0], ["Mg", "4e", 0, 0.9441, 0.25], ["V", "8f", 0.1186, 0.486, 0.3733], ["F", "8f", 0.0044, 0.3835, 0.6633], ["F", "8f", 0.0491, 0.0663, 0.123], ["F", "8f", 0.0767, 0.3042, 0.4862], ["F", "8f", 0.1077, 0.198, 0.2897], ["F", "8f", 0.1391, 0.22, 0.9529], ["F", "8f", 0.1684, 0.2972, 0.7738], ["F", "8f", 0.2533, 0.1013, 0.5919]], "relaxed_in": "r²SCAN+U (U = 1 eV on V)", "starting_structure": "a calculated one from the Materials Project"}, "ground_state": {"method": "r²SCAN+U", "program": "dft", "energy_above_hull_meV_per_atom": 26, "band_gap_eV": 1.0, "magnetic_order": "ferrimagnetic", "kind_of_order_is_decided_in_this_method": false}, "notes_on_the_results": {"notes": ["Both edges belong to the majority spin.", "The remaining notes are on the crystal's structure and ground state.", "The magnetic order is undecided, since the lowest states are too close to rank with confidence."]}, "run_times": {"this_property": ["HSE06 single point with band energies (40 atoms, 15 k-points, bands at 6 k-points, spin-polarised): 57 s on 32 vCPUs (AMD EPYC)."]}}